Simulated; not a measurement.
{"material": "amorphous SiO₂/largely crystalline HfO₂ with an oxide layer of P", "family": "dipole layers between amorphous silica and largely crystalline hafnia", "design": {"dopant": "P", "codopant": null, "share": 50}, "added_cations_1e14_per_cm2": {"P": 7.26}, "method": "Learned potentials made this structure. NEP89 quenched the two films, and PET-MAD relaxed them, and then, with every mass set to 25 u, melted the middle of the stack at 5000 K, held it at 3200 K for 4.5 ps, cooled it to 1400 K in 9 ps and then to 100 K, and relaxed it. r²SCAN at 500 eV (PAW, Γ point, dipole correction) then relaxed it for up to 12 steps, towards 0.12 eV/Å. Atoms tagged 0 stayed where the potentials put them, and those tagged 2 moved as one body. The undoped stacks' and crystalline oxides' values were calculated beforehand in the DFT code, with the same PAW files. A threshold shift is the vacuum step of a blank, which is the same stack with a layer of HfO₂, less this stack's. In trials with P alone, no chain of bonds joined the silica to the hafnia in 3 of 16 cells. The shift of such a cell is that of two separate faces with the oxide between them, and not of a bonded gate stack.", "check_against_measurements": "This method missed its check: for six elements, differences between mean shifts were 0.32 V off, where 0.25 was allowed and predicting no change gives 0.44. That supports a large change's direction, and not its size. The other quantities are unchecked. No measured shift was compared for P.", "limits": "There is no silicon channel, gate metal or fixed charge, and the layer was put at the interface by hand. The potentials have no explicit long-range electrostatics. PET-MAD's energies favour large dipoles more than r²SCAN's do, so it probably exaggerates differences between layers. The slab's free faces can set its gap. The melt's height is fixed by an assumed volume for each oxide, which the added thickness mostly repeats.", "note": "This is one small glass. Its step scatters from glass to glass by 0.6 to 1.2 V, depending on the layer, so only the mean of many is a prediction. A state's shares are as the DFT code divides it among the atoms, and another division would give other shares.", "zero_of_the_shifts": "The blank only adds HfO₂ to HfO₂, which should shift nothing, yet its vacuum step lies 0.26 ± 0.05 V from that of the stack with no layer, for an unknown cause. So the zero of these shifts is unsure by about that much, and those from the blank were mostly more negative than the measured ones.", "threshold_shift_of_all_cells_V": {"mean": -0.386, "standard_error": 0.126, "cells": 123, "mean_from_the_stack_with_no_layer": -0.117}, "r2SCAN": {"vacuum_step_hafnia_less_silica_eV": -1.294, "slab_gap_eV": 4.083, "highest_filled_state_shares": {"Si": 0.0, "O": 0.94, "Hf": 0.06, "P": 0.0}, "lowest_empty_state_shares": {"Si": 0.0, "O": 0.4, "Hf": 0.6, "P": 0.0}, "threshold_shift_V": -0.681, "largest_force_left_eV_per_angstrom": 0.09, "dopants": {"P": {"effective_coordination_number": 3.77, "oxygen_bond_angstrom": 1.53, "share_of_its_oxygens_on_Si": 0.08, "share_of_its_oxygens_on_Hf": 0.58}}, "Si_O_Si_bridges": 47, "oxygens_on_one_Si": 2, "O_O_bonds": 0}, "structure_from_the_learned_potentials": {"cell_angstrom": [10.5, 10.5, 30.0], "elements": "Si Si O O O Si O Si Si O O Si O O Si O O O O O O Si O O Si Si Si Si O O O Si O O O O Si O Si O O O O O Si O O O Si O O Si O Si O O Si O O O Si O Si O O O O O Si O Si O O O O Hf O Hf O Hf O O Hf O Hf Hf O O Hf O O O Hf O Hf O Hf O O O Hf O Hf O Hf Hf O Hf O O O O O O O O O O O O Hf O O O O Hf Hf O O Hf O O O Hf Hf Hf O Hf O O Hf O O O O O P O O P O P P O P O O O P P O O O O O O P O O O O O", "tags": "0110110001000111101101101011110110011101111111001001001110100000110001002121111122221222211212122111112211122121112121212212121212222122211122111111111111111111111111111111", "positions_angstrom": [[5.265, 9.789, 6.069], [7.575, 5.749, 9.087], [1.324, 6.011, 13.38], [4.364, 3.748, 6.474], [8.673, 5.3, 10.217], [1.731, 4.478, 13.608], [2.082, 4.79, 7.125], [4.171, 7.804, 8.083], [0.012, 1.104, 6.796], [3.65, 9.606, 11.757], [4.382, 6.175, 7.802], [0.307, 8.926, 5.804], [2.952, 1.602, 7.279], [9.738, 1.374, 13.215], [9.233, 8.337, 11.241], [2.456, 1.24, 17.946], [6.642, 5.365, 12.171], [5.263, 8.869, 7.447], [9.986, 3.171, 11.086], [9.326, 9.855, 11.766], [6.665, 4.502, 8.595], [3.914, 8.12, 11.222], [1.803, 2.936, 9.01], [0.81, 10.486, 5.908], [10.308, 10.412, 12.919], [8.231, 9.89, 6.041], [1.223, 6.595, 11.876], [6.601, 6.835, 11.519], [2.93, 4.136, 12.59], [1.324, 0.08, 12.34], [0.596, 0.721, 8.294], [6.837, 3.759, 12.202], [0.41, 3.589, 13.495], [3.448, 6.298, 5.433], [4.139, 8.991, 5.143], [7.923, 7.675, 11.904], [2.703, 0.369, 11.5], [6.912, 3.056, 10.706], [2.056, 1.378, 8.612], [2.658, 7.164, 11.501], [9.284, 8.249, 9.634], [4.835, 2.051, 17.939], [6.579, 6.739, 9.89], [5.444, 3.194, 12.843], [10.104, 4.537, 10.202], [3.436, 1.713, 11.991], [1.498, 8.148, 5.014], [10.365, 4.466, 8.601], [9.697, 2.891, 12.686], [6.758, 9.815, 5.383], [2.825, 8.132, 7.224], [5.831, 3.43, 9.536], [8.307, 6.558, 7.894], [2.994, 7.885, 5.616], [4.067, 8.142, 9.621], [2.582, 0.532, 9.875], [4.072, 3.194, 11.951], [8.932, 0.849, 6.433], [0.083, 7.709, 11.862], [9.318, 9.075, 5.115], [3.603, 5.219, 6.694], [0.397, 2.699, 6.686], [4.455, 2.186, 7.081], [5.073, 0.924, 6.244], [4.494, 3.766, 10.456], [0.787, 5.427, 10.844], [5.297, 2.321, 8.48], [10.45, 8.149, 7.223], [1.056, 3.74, 7.794], [5.241, 7.567, 11.935], [9.045, 8.014, 8.052], [8.076, 9.159, 7.474], [2.12, 5.759, 24.927], [3.376, 7.624, 19.198], [9.115, 5.758, 24.923], [8.992, 8.492, 18.738], [1.949, 7.162, 21.235], [3.671, 6.226, 20.852], [8.165, 0.989, 16.216], [7.412, 0.23, 20.701], [9.108, 2.949, 24.983], [2.114, 0.508, 24.933], [0.366, 1.8, 24.561], [0.37, 0.546, 22.977], [9.325, 3.42, 19.837], [9.122, 9.638, 23.463], [9.12, 0.51, 24.935], [0.366, 3.273, 23.175], [3.867, 7.048, 24.559], [7.422, 4.324, 19.654], [5.008, 9.066, 14.61], [5.617, 8.198, 24.986], [7.266, 5.879, 20.908], [5.613, 0.508, 24.919], [1.964, 7.798, 17.649], [7.375, 0.541, 22.977], [2.118, 4.386, 23.456], [9.194, 4.762, 21.404], [2.144, 4.632, 21.292], [0.699, 2.306, 19.953], [5.499, 3.457, 19.531], [5.58, 9.876, 21.373], [9.113, 4.384, 23.457], [7.353, 5.795, 22.977], [0.279, 6.262, 20.753], [4.01, 0.595, 20.92], [2.699, 3.641, 17.427], [5.61, 4.388, 23.46], [2.12, 2.95, 24.984], [8.85, 7.086, 20.355], [2.117, 8.2, 24.985], [6.065, 9.184, 17.017], [2.162, 10.35, 21.288], [3.594, 2.406, 20.281], [7.372, 8.519, 23.174], [8.919, 1.77, 20.92], [5.612, 5.756, 24.938], [9.231, 9.734, 21.228], [3.855, 0.539, 22.972], [0.373, 4.782, 19.348], [5.618, 9.63, 23.456], [5.61, 2.948, 24.984], [0.397, 7.582, 18.911], [3.868, 8.515, 23.166], [5.616, 7.045, 20.506], [3.862, 1.799, 24.553], [2.17, 3.665, 19.518], [3.864, 3.263, 23.158], [5.575, 4.556, 21.352], [7.366, 7.048, 24.561], [0.37, 8.519, 23.164], [0.372, 5.796, 22.972], [7.36, 3.268, 23.164], [0.235, 0.59, 20.899], [0.37, 7.052, 24.555], [2.119, 9.636, 23.458], [3.872, 5.792, 22.975], [5.286, 8.255, 18.758], [6.071, 1.675, 20.322], [5.615, 6.491, 17.867], [7.363, 1.802, 24.555], [9.122, 8.198, 24.987], [3.9, 4.841, 19.369], [6.113, 4.088, 17.53], [8.273, 6.966, 17.578], [9.247, 5.102, 16.089], [4.02, 0.841, 17.76], [3.885, 8.283, 16.822], [1.68, 9.715, 16.863], [8.88, 1.235, 17.453], [7.115, 9.032, 19.464], [5.772, 5.374, 16.88], [4.872, 9.213, 16.046], [4.181, 0.223, 16.363], [2.91, 4.739, 16.44], [0.708, 7.644, 15.788], [9.518, 9.144, 16.788], [8.201, 3.438, 12.995], [8.391, 6.267, 16.21], [1.169, 0.312, 17.74], [2.349, 4.268, 15.101], [8.754, 7.449, 15.145], [10.144, 9.442, 14.296], [2.248, 5.979, 16.949], [4.228, 10.279, 18.887], [8.793, 2.63, 18.066], [9.977, 8.456, 15.506], [4.421, 5.143, 16.055], [0.73, 10.215, 19.061], [6.829, 5.877, 15.813], [8.695, 0.24, 18.663], [0.076, 1.206, 17.141]]}, "structure_after_r2SCAN": {"cell_angstrom": [10.5, 10.5, 30.0], "elements": "Si Si O O O Si O Si Si O O Si O O Si O O O O O O Si O O Si Si Si Si O O O Si O O O O Si O Si O O O O O Si O O O Si O O Si O Si O O Si O O O Si O Si O O O O O Si O Si O O O O Hf O Hf O Hf O O Hf O Hf Hf O O Hf O O O Hf O Hf O Hf O O O Hf O Hf O Hf Hf O Hf O O O O O O O O O O O O Hf O O O O Hf Hf O O Hf O O O Hf Hf Hf O Hf O O Hf O O O O O P O O P O P P O P O O O P P O O O O O O P O O O O O", "tags": "0110110001000111101101101011110110011101111111001001001110100000110001002121111122221222211212122111112211122121112121212212121212222122211122111111111111111111111111111111", "positions_angstrom": [[5.265, 9.789, 6.069], [7.542, 5.776, 9.08], [1.377, 6.204, 13.288], [4.364, 3.748, 6.474], [8.659, 5.387, 10.206], [1.806, 4.69, 13.545], [2.082, 4.79, 7.125], [4.171, 7.804, 8.083], [0.012, 1.104, 6.796], [3.866, 9.761, 11.705], [4.382, 6.175, 7.802], [0.307, 8.926, 5.804], [2.952, 1.602, 7.279], [9.894, 1.57, 13.063], [9.082, 8.486, 11.22], [2.869, 1.844, 17.732], [6.754, 5.505, 12.156], [5.263, 8.869, 7.447], [10.101, 3.408, 11.141], [9.376, 10.019, 11.624], [6.665, 4.502, 8.595], [3.835, 8.241, 11.197], [1.795, 2.932, 9.011], [0.81, 10.486, 5.908], [10.42, 10.623, 12.695], [8.231, 9.89, 6.041], [1.072, 6.827, 11.834], [6.488, 6.933, 11.47], [2.891, 4.255, 12.441], [1.428, 0.192, 12.129], [0.596, 0.721, 8.294], [6.875, 3.888, 12.2], [0.462, 3.81, 13.597], [3.448, 6.298, 5.433], [4.139, 8.991, 5.143], [7.647, 8.015, 11.786], [2.861, 0.474, 11.419], [6.915, 3.117, 10.73], [2.056, 1.378, 8.612], [2.351, 7.685, 11.439], [9.267, 8.276, 9.632], [5.183, 2.776, 17.759], [6.508, 6.759, 9.848], [5.444, 3.402, 12.831], [10.126, 4.708, 10.176], [3.525, 1.837, 11.927], [1.498, 8.148, 5.014], [10.365, 4.466, 8.601], [9.777, 3.117, 12.716], [6.758, 9.815, 5.383], [2.825, 8.132, 7.224], [5.844, 3.44, 9.528], [8.307, 6.558, 7.894], [2.994, 7.885, 5.616], [4.047, 8.154, 9.611], [2.716, 0.552, 9.803], [4.1, 3.338, 11.903], [8.932, 0.849, 6.433], [-0.262, 7.684, 12.002], [9.318, 9.075, 5.115], [3.603, 5.219, 6.694], [0.397, 2.699, 6.686], [4.455, 2.186, 7.081], [5.073, 0.924, 6.244], [4.517, 3.872, 10.402], [0.784, 5.696, 10.717], [5.297, 2.321, 8.48], [10.45, 8.149, 7.223], [1.056, 3.74, 7.794], [5.017, 7.421, 11.921], [9.045, 8.014, 8.052], [8.076, 9.159, 7.474], [2.584, 6.551, 24.713], [3.833, 8.3, 18.901], [9.579, 6.551, 24.71], [9.408, 9.161, 18.542], [2.428, 7.913, 20.966], [4.142, 6.955, 20.609], [8.628, 1.691, 15.974], [7.855, 0.931, 20.452], [9.572, 3.741, 24.769], [2.578, 1.3, 24.719], [0.83, 2.592, 24.347], [0.834, 1.339, 22.763], [9.78, 4.129, 19.609], [9.586, 10.43, 23.25], [9.584, 1.302, 24.721], [0.83, 4.065, 22.961], [4.331, 7.84, 24.345], [7.881, 4.997, 19.499], [5.385, 9.863, 14.287], [6.081, 8.99, 24.772], [7.75, 6.59, 20.685], [6.077, 1.3, 24.706], [2.421, 8.394, 17.359], [7.839, 1.333, 22.763], [2.582, 5.178, 23.242], [9.671, 5.494, 21.183], [2.596, 5.403, 21.093], [1.156, 3.0, 19.753], [5.926, 4.158, 19.377], [6.048, 10.6, 21.172], [9.577, 5.176, 23.243], [7.817, 6.587, 22.763], [0.761, 6.988, 20.529], [4.468, 1.286, 20.7], [3.019, 4.295, 17.292], [6.074, 5.18, 23.246], [2.584, 3.742, 24.77], [9.317, 7.822, 20.175], [2.581, 8.993, 24.771], [6.479, 9.837, 16.669], [2.621, 11.061, 21.076], [4.037, 3.116, 20.14], [7.836, 9.311, 22.96], [9.368, 2.479, 20.673], [6.077, 6.548, 24.724], [9.667, 10.464, 21.015], [4.319, 1.331, 22.758], [0.846, 5.487, 19.144], [6.082, 10.422, 23.242], [6.074, 3.741, 24.77], [0.841, 8.228, 18.637], [4.332, 9.307, 22.952], [6.108, 7.706, 20.12], [4.326, 2.591, 24.339], [2.61, 4.368, 19.357], [4.328, 4.055, 22.944], [6.015, 5.323, 21.147], [7.831, 7.84, 24.347], [0.834, 9.311, 22.95], [0.836, 6.588, 22.758], [7.824, 4.061, 22.951], [0.686, 1.301, 20.687], [0.834, 7.844, 24.341], [2.583, 10.428, 23.244], [4.336, 6.584, 22.761], [5.739, 8.892, 18.395], [6.51, 2.368, 20.089], [5.751, 7.133, 17.377], [7.827, 2.594, 24.341], [9.586, 8.99, 24.773], [4.328, 5.536, 19.161], [6.558, 4.76, 17.448], [8.478, 7.593, 17.489], [9.657, 5.651, 16.29], [4.445, 1.524, 17.541], [4.246, 9.047, 16.479], [2.034, 10.321, 16.64], [9.33, 1.916, 17.222], [7.524, 9.74, 19.193], [6.109, 5.901, 16.623], [5.265, 9.949, 15.729], [4.635, 0.97, 16.122], [3.305, 5.251, 16.184], [1.09, 8.153, 15.619], [9.858, 9.667, 16.571], [8.245, 3.574, 13.001], [8.733, 6.766, 16.204], [1.581, 0.931, 17.528], [2.654, 4.648, 14.939], [9.127, 7.837, 15.061], [10.378, 9.745, 14.089], [2.852, 6.623, 16.543], [4.71, 10.949, 18.641], [9.257, 3.298, 17.858], [10.31, 8.879, 15.353], [4.855, 5.406, 15.752], [1.131, 10.875, 18.863], [7.259, 6.318, 15.62], [9.132, 0.91, 18.416], [0.512, 1.839, 16.912]]}, "run_times": ["melt and quench of 2 cells with the learned potential PET-MAD, 64 runs (172 atoms): 2,562 to 6,478 s each on 4 vCPUs (AMD EPYC, Intel Xeon).", "r²SCAN relaxation, 127 runs (172 atoms): 106 to 929 s each on 16 vCPUs (AMD EPYC, Intel Xeon).", "HSE06 single point, 4 runs (172 atoms): 365 to 768 s each on 16 vCPUs (AMD EPYC, Intel Xeon)."]}